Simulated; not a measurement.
{"formula": "Ca4Ga2Sn5", "space_group": "P2/m", "property": "Bader charges", "method": {"name": "r²SCAN, with Bader's analysis of the density", "program": "our DFT code", "known_error": "In our tests on over 100 crystals, our DFT code's and VASP's mean charges of an element differed by 0.01 e in the median, and by about 0.3 e at most, in perchlorates, where our DFT code's match a calculation with all the electrons."}, "notes": ["Sites are numbered by element in the order of the structure's list, and are given only where an element's atoms differ by 0.05 e or more.", "A Bader charge is not an oxidation state: in a salt it's usually smaller, and in an alloy it also counts how the atoms share the space.", "Our own script averages the atoms' charges, and gives any maximum of the density on a bond between two like atoms of a non-metal or metalloid to those atoms.", "Electrons between the atoms, as in an electride, count as an atom's unless the density has a maximum there.", "The values leave out spin–orbit coupling."], "values": {"mean_charges_e": {"Ca": 1.31, "Ga": -0.7, "Sn": -0.77}, "charges_of_unlike_sites_e": {"Sn1": -0.47, "Sn2": -0.81, "Sn3": -0.87}, "mean_basin_volumes_Å3": {"Ca": 14.6, "Ga": 26.2, "Sn": 34.3}}, "structure": {"cell": {"a": 7.962, "b": 3.482, "c": 10.217, "beta": 93.49}, "sites": [["Ca", "2m", 0.2249, 0, 0.5636], ["Ca", "2m", 0.326, 0, 0.1127], ["Ga", "2n", 0.4415, 0.5, 0.3743], ["Sn", "1b", 0, 0.5, 0], ["Sn", "2n", 0.0823, 0.5, 0.3041], ["Sn", "2n", 0.3193, 0.5, 0.8294]], "relaxed_in": "r²SCAN", "starting_structure": "a calculated one from the Alexandria database"}, "ground_state": {"method": "r²SCAN", "program": "our DFT code", "energy_above_hull_meV_per_atom": 125, "magnetic_order": "none"}, "run_times": {"this_property": ["Our DFT code, r²SCAN single point with Bader charges (11 atoms, 320 k-points): 15 s on 16 vCPUs (Intel Xeon)."]}}